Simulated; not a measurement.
{"formula": "LaSeF", "space_group": "P-6m2", "property": "band gap", "method": {"name": "HSE06, without phonons or spin–orbit coupling, but for the values that name the coupling", "program": "dft", "known_error": "In our tests on 150 semiconductors to which it gave 1 to 4 eV, HSE06 missed the measured gap by 0.3 eV on average, and was up to about 1 eV too narrow in ionic ones."}, "notes": ["The change that spin–orbit coupling makes to the gap is from HSE06 made self-consistent with it.", "In our tests on 16 gaps under 4 eV, HSE06 with the coupling was 0.2 eV narrower than measured on average, and it can be 1 eV narrower in an ionic crystal."], "caution": "The crystal's structure or ground state is in some doubt; see the notes after the results.", "structure": {"cell": {"a": 4.199, "c": 4.206}, "sites": [["La", "1a", 0, 0, 0], ["Se", "1d", "1/3", "2/3", 0.5], ["F", "1e", "2/3", "1/3", 0]], "relaxed_in": "r²SCAN", "starting_structure": "a calculated one from the Alexandria database"}, "values": {"band_gap_eV": 2.16, "gap_type": "direct", "valence_top_at": "Γ", "conduction_bottom_at": "Γ", "least_direct_gap_eV": 2.16, "band_gap_with_spin_orbit_eV": 2.01, "least_direct_gap_with_spin_orbit_eV": 2.01}, "measured": ["Measured on LaSeF (P4/nmm): band gap 2.2 eV.", "Measured on LaSeF (P4/nmm): band gap 2.3 eV (powder, diffuse reflectance)."], "ground_state": {"method": "r²SCAN", "program": "dft", "energy_above_hull_meV_per_atom": 16, "band_gap_eV": 1.73, "magnetic_order": "none"}, "notes_on_the_results": {"notes": ["The remaining notes are on the crystal's structure and ground state.", "The crystal lies 16 meV per atom above another structure of this formula, one from the Materials Project in space group P6_3/mmc."]}, "run_times": {"this_property": ["HSE06 single point (3 atoms, 6×6×6 k-mesh): 9 s on 16 vCPUs (AMD EPYC).", "r²SCAN+SOC single point with band energies (3 atoms, 5×5×5 k-mesh, with a search for the band edges over many further k-points): 12 s on 4 vCPUs (AMD EPYC).", "HSE06+SOC single point (3 atoms, 6×6×6 k-mesh): 52 s on 16 vCPUs (AMD EPYC).", "Together these used 17 vCPU-minutes."]}}